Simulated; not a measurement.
{"formula": "NdTaO4", "space_group": "P2/c", "property": "relaxed structure and formation energy", "method": {"name": "r²SCAN", "program": "our DFT code", "known_error": "On compounds of trivalent lanthanides with 4f in the core in our tests, it missed measured volumes by 1.5% and five formation enthalpies by 0.1 eV per atom on average. Its competing phases and elements may have used any of our builds. Put on one zero, their energies agreed within 0.13 meV per atom in nine of ten, but about one magnetic run in fifty ended in another state."}, "notes": ["A learned potential took the relaxation's first steps, and DFT finished it. No distortion of lower symmetry was looked for, except any that an order of spins or orbitals brings, so the crystal may be unstable against one.", "The values with spin–orbit coupling rest on a further run, with no atom moved. All the others leave it out. In our tests on six compounds, our DFT code and VASP differed by 0.01 eV per atom on average in the coupling's effect on the formation energy.", "The hull is built from a list of measured and predicted phases of these elements, in the same method. Most of those were relaxed by a learned potential and then loosely by DFT, which in a few left the potential's cell as it was.", "A label such as O1 counts that element's sites, in the structure's order.", "The formation energy is relative to double hcp Nd, bcc Ta and O₂ molecules.", "Nd is calculated as trivalent, with its 4f electrons held in the core, so their moment and levels are left out. Its PAW file is pslibrary's, regenerated with an added f projector that was set by agreement with VASP.", "Holding 4f in the core leaves false steps in formation energy from one lanthanide to the next. In our tests against measurement, and relative to La₂O₃, the sesquioxides in plain r²SCAN are bound too weakly by 0.4 eV for each Pr, 0.25 for Nd and 0.1 for Sm, and too strongly by up to 0.1 for Tb to Er and 0.2 for Tm. Gd's and Lu's, with 4f in the valence, are 0.15 and 0.2 too weak on that scale. The steps are smaller in alloys. The energy above the hull mostly cancels these steps. A frozen 4f shell overstates the lanthanides' contraction. In our r²SCAN tests against measured cells, insulators' volumes were typically 2% too large with Pr or Nd and 1 to 2% too small with Dy to Tm, against 0.5% too large with Y, La or Lu.", "The gap in r²SCAN is usually too narrow, but the 4f levels that are left out, above all Pr's and Tb's, can really lie inside a wide gap, and make the real one narrower still.", "Its values with spin–orbit coupling are our DFT code's without it, plus the changes that VASP finds in r²SCAN, since our DFT code can't add it with our PAW files that hold 4f electrons in the core."], "values": {"formation_energy_eV_per_atom": -3.498, "energy_above_hull_meV_per_atom": 0, "band_gap_eV": 4.49, "gap_is_direct": false, "least_direct_gap_eV": 4.84, "density_g_per_cm3": 8.13, "volume_Å3_per_atom": 13.25, "magnetic_order_without_4f_moments": "none", "formation_energy_with_spin_orbit_eV_per_atom": -3.481, "band_gap_with_spin_orbit_eV": 4.44, "least_direct_gap_with_spin_orbit_eV": 4.79, "dimensions_of_bonding": 3, "is_polar": false, "nearest_neighbours_Å": {"Ta–O": 1.87, "Nd–O": 2.39}, "neighbours": {"Nd": "8 O at 2.39 to 2.59 Å", "Ta": "6 O (2 at 1.87, 2 at 1.99 and 2 at 2.22 Å)", "O1": "1 Ta at 1.87 Å and 2 Nd at 2.39 and 2.46 Å", "O2": "2 Ta at 1.99 and 2.22 Å and 2 Nd at 2.42 and 2.59 Å"}, "shortest_distances_of_other_pairs_Å": {"Ta–Ta": 3.44, "Nd–Ta": 3.58, "Nd–Nd": 3.79}, "lowest_mixture_of_other_formulas": [{"formula": "NdTa3O9", "space_group": "P2_1/m", "share_of_atoms": 0.542, "formation_energy_eV_per_atom": -3.298, "structure_is_from": "the Materials Project"}, {"formula": "Nd3TaO7", "space_group": "Pnma", "share_of_atoms": 0.458, "formation_energy_eV_per_atom": -3.588}], "energy_above_that_mixture_meV_per_atom": -67}, "measured": ["Measured on NdTaO4 (C2/c): volume 13.06 Å³/atom (diffraction)."], "structure": {"cell": {"a": 5.249, "b": 5.609, "c": 5.436, "beta": 96.68}, "sites": [["Nd", "2e", 0, 0.2357, 0.25], ["Ta", "2f", 0.5, 0.6875, 0.25], ["O", "4g", 0.2574, 0.0935, 0.6107], ["O", "4g", 0.2752, 0.4384, 0.9903]], "relaxed_in": "r²SCAN", "before_relaxation": {"source": "a calculated one from the Materials Project", "space_group": "P2/c", "cell": {"a": 5.248, "b": 5.605, "c": 5.44, "beta": 96.68}, "sites": [["Nd", "2e", 0, 0.2357, 0.25], ["Ta", "2f", 0.5, 0.688, 0.25], ["O", "4g", 0.257, 0.0922, 0.6095], ["O", "4g", 0.2746, 0.4388, 0.9899]]}}, "notes_on_the_results": {"notes": ["Through its 8 O, Nd shares edges with 4 Nd and 4 Ta, and corners with 4 Ta. Through its 6 O, Ta shares edges with 4 Nd and 2 Ta, and corners with 4 Nd.", "Another structure of this formula, a measured one (COD 7707932) in space group C2/c, lies 3 meV per atom above the crystal, which counts as a tie, and has nearly the same volume.", "The relaxed crystal is itself among the listed phases, one from the Materials Project, and the Materials Project or the COD lists a sample in its space group.", "No moments survive from a start with parallel spins.", "The band gap is indirect, from Γ to a point near k = (0.35, 0.49, 0.37). The least direct gap lies at a point near k = (0.28, 0.5, 0.44). Here k is in the reciprocal axes of the conventional cell.", "In VASP's r²SCAN, the gap with spin–orbit coupling is 4.44 eV, against 4.49 eV without it."]}, "run_times": {"relaxation_and_ground_state": ["The learned potential PET-OMat, first guess at the structure, which DFT may not use (12 atoms): 8 s on 4 vCPUs (AMD EPYC).", "Our DFT code, r²SCAN single point, 2 runs (12 atoms): 10 s (60 k-points, spin-polarised) and 13 s (224 k-points) on 4 vCPUs.", "Our DFT code, r²SCAN relaxation (12 atoms, 60 k-points, 6 steps): 34 s on 4 vCPUs (AMD EPYC 7R43).", "Our DFT code, r²SCAN single point with band energies, 2 runs (12 atoms, 60 k-points): 6 s (bands at 34 k-points) and 13 s (bands at 127 k-points) on 4 vCPUs.", "Our DFT code, r²SCAN single point with band energies (12 atoms, 60 k-points, bands at 23 k-points): 3 s on one H100 GPU.", "Our DFT code, r²SCAN single point with band energies (12 atoms, 60 k-points, bands at 17 k-points): 7 s on 16 vCPUs (AMD EPYC)."]}}